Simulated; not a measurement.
{"formula": "La2Rh4SnAs3", "space_group": "P-4m2", "property": "orbital make-up of the electronic states", "method": {"name": "r²SCAN, with Löwdin's projections of the states", "program": "our DFT code", "known_error": "In our tests on 61 crystals, our DFT code and VASP agreed within 0.05 eV on a centre and 1 point on a share nine times in ten, but another choice of orbitals often changes a share by 10 to 60% of itself, and typically moves a centre by 0.1 eV, or by 0.3 for an early metal's d and 0.7 for a metal's p."}, "notes": ["Our DFT code projects the states on free atoms' orbitals, made orthogonal by Löwdin's method, and our own script averages over energy, so counts and shares are approximate.", "A shell's centre is the mean energy of the middle 80% of its filled states, over all its element's atoms, and its marks are the means around their 10% and 90% points. Its count includes its share of the bonds, so a formally empty shell has one too.", "Energies are from the Fermi level, and states are counted down to −12 eV, or −17 for La 5d, Sn 5s, Sn 5p, As 4s and As 4p. A shell may have gaps between its marks, so its centre is a mean and needn't be a level. Weight in a distant band can pull a mark far out, and the centre too.", "Densities of states are of both spins, and are converged to about 5%, except beside narrow peaks and in dips. Those at the Fermi level are averaged over about 0.1 eV, so beside a steep edge they take in its tail.", "The rest of the states lies in shells that aren't named, such as most elements' outer s, or in no orbital, as between the atoms. Most metals' empty p shells aren't projected on, so their neighbours' counts and shares take in part of that weight.", "The d shell of La is wide enough to take in part of the neighbours' states, so its weight in the filled states and at the Fermi level can be too high.", "The f shell of La is empty in the free atom, so its count is mixed in from other states, and its weight in the filled states and at the Fermi level depends much on the projection.", "These states are calculated without spin–orbit coupling, which would split Sn 5p."], "structure": {"cell": {"a": 4.273, "c": 10.553}, "sites": [["La", "2g", 0, 0.5, 0.2422], ["Rh", "1a", 0, 0, 0], ["Rh", "1b", 0.5, 0.5, 0], ["Rh", "2g", 0, 0.5, 0.6399], ["Sn", "1c", 0.5, 0.5, 0.5], ["As", "1d", 0, 0, 0.5], ["As", "2g", 0, 0.5, 0.8695]], "relaxed_in": "r²SCAN", "starting_structure": "a calculated one from the Alexandria database"}, "values": {"filled_shells": {"La 5d": {"electrons_per_atom": 2.1, "centre_eV": -2.67, "lower_mark_eV": null, "upper_mark_eV": -0.4}, "La 4f": {"electrons_per_atom": 0.2, "centre_eV": -1.97, "lower_mark_eV": -4.9, "upper_mark_eV": -0.3}, "Rh 4d": {"electrons_per_atom": 8.3, "centre_eV": -2.77, "lower_mark_eV": -5.0, "upper_mark_eV": -1.1}, "Sn 5s": {"electrons_per_atom": 1.3, "centre_eV": -7.91, "lower_mark_eV": -9.9, "upper_mark_eV": -2.4}, "Sn 5p": {"electrons_per_atom": 2.5, "centre_eV": -3.57, "lower_mark_eV": null, "upper_mark_eV": -0.6}, "As 4s": {"electrons_per_atom": 1.5, "centre_eV": -11.9, "lower_mark_eV": -12.4, "upper_mark_eV": -7.1}, "As 4p": {"electrons_per_atom": 3.4, "centre_eV": -4.25, "lower_mark_eV": -5.9, "upper_mark_eV": -1.1}}, "states_at_the_fermi_level_per_eV_per_atom": 0.73, "mean_states_per_eV_per_atom_in_ranges_from_the_fermi_level": {"−1.5 to 0 eV": 0.62, "−0.3 to 0 eV": 0.61, "0 to 0.3 eV": 0.73, "0 to 1.5 eV": 0.46}, "shares_at_the_fermi_level_percent": {"Rh 4d": 46, "La 5d": 20, "As 4p": 18, "Sn 5p": 5, "La 4f": 3, "As 4s": 2, "Sn 5s": 1, "the rest": 5}, "states_at_the_fermi_level_per_eV_per_atom_of_its_element": {"La 5d": 0.74, "La 4f": 0.11, "Rh 4d": 0.84, "Sn 5s": 0.1, "Sn 5p": 0.39, "As 4s": 0.045, "As 4p": 0.43}}, "ground_state": {"method": "r²SCAN", "program": "our DFT code", "energy_above_hull_meV_per_atom": 72, "magnetic_order": "none"}, "notes_on_the_results": {"notes": ["Part of La 5d lies far down, among the s bands, which pull its lower mark down to −8.1 eV, so that isn't given as a value.", "Part of Sn 5p lies far down, among the s bands, which pull its lower mark down to −8.0 eV, so that isn't given as a value.", "Within 1.5 eV of the Fermi level the density of states, per eV and atom and averaged over about 0.1 eV, is highest (0.75) at −0.80 eV. Within 1.5 eV of the Fermi level it is lowest (0.21) at +1.45 eV."]}, "run_times": {"this_property": ["Our DFT code, r²SCAN single point with density of states (10 atoms, 256 k-points, 1,575-point k-mesh for the density of states): 34 s on 16 vCPUs (AMD EPYC)."]}}